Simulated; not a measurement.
{"formula": "Sr3WN3", "space_group": "Cmcm", "property": "magnetic ground state among collinear orders", "method": {"name": "r²SCAN", "program": "dft", "known_error": "On metals with no moment on V to Ni or in an f shell in our tests, it told rightly whether a magnet has a net moment or is an antiferromagnet in 4 of 7, gave moments to 7 of 18 that have no magnetic order, and made weak magnets' moments several times too large. Its competing phases and elements may have used any of our builds. Put on one zero, their energies agreed within 0.13 meV per atom in nine of ten, but about one magnetic run in fifty ended in another state."}, "notes": ["The moments are spins alone, and a site's is that within a sphere whose radius is about 0.4 of its atom's shortest bond.", "A label such as Sr1 counts that element's sites, in the structure's order.", "The values with spin–orbit coupling rest on a further run, with no atom moved and the spins started along c. All the others leave it out.", "The polarisation is averaged over about 0.1 eV."], "caution": "Some of these results are doubtful; see the notes after them.", "structure": {"cell": {"a": 8.97, "b": 11.03, "c": 5.535}, "sites": [["Sr", "4c", 0, 0.1101, 0.25], ["Sr", "8g", 0.2079, 0.3867, 0.25], ["W", "4c", 0, 0.6983, 0.25], ["N", "4c", 0, 0.8694, 0.25], ["N", "8g", 0.1886, 0.6239, 0.25]], "relaxed_in": "r²SCAN", "starting_structure": "a guess, made by putting other elements into a known structure and scaling its cell"}, "values": {"magnetic_order": "ferromagnetic", "kind_of_order_is_decided_in_this_method": false, "net_moment_μB_per_formula_unit": 0.63, "magnetisation_T": 0.053, "site_moments_μB": {"Sr1": 0.04, "Sr2": 0.03}, "spin_polarisation_at_fermi_level_percent": 29, "with_spin_orbit": {"net_spin_moment_μB_per_formula_unit": 0.62}, "without_it_on_the_same_k_points": {"net_spin_moment_μB_per_formula_unit": 0.63}, "list_of_orders": [{"order": "parallel spins", "energy_meV_per_magnetic_atom": 0}, {"order": "no moments", "energy_meV_per_magnetic_atom": 15.4}]}, "ground_state": {"method": "r²SCAN", "program": "dft", "energy_above_hull_meV_per_atom": 70}, "notes_on_the_results": {"notes": ["By their coarse meshes of k-points, the list's energies can be several meV off.", "Another structure of this formula, one from the Materials Project in space group P6_3/m, lies 31 meV per atom below the crystal.", "The magnetic order is undecided, since a rougher run with opposed spins, which are slight within the atomic spheres, ended near or below parallel spins and wasn't followed up. The values are for the lowest of the other states. DFT often gives a metal weak moments that the real one lacks, so this one's may not be real.", "No state is clearly lower than this one, of those found from eight collinear starts. The list's distances and energies, per Sr, are from rougher runs with fewer k-points, on the structure relaxed from parallel spins. With the two compared states relaxed and with the full k-points, the best other state lies 12.5 meV per Sr higher. Most of the moment lies outside the spheres of the atoms that count as magnetic, so these energies aren't couplings between those atoms' spins. One rougher run, whose opposed spins are slight within the atomic spheres, ended 2.1 meV per Sr above parallel spins, and isn't counted among the other states. So parallel spins may lead by less or not at all."]}}